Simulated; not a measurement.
{"formula": "HgIn4As4Se", "space_group": "R3m", "property": "point defect", "of": {"defect": "Hg on In's site", "site": ["In", "3a", 0, 0, 0.5965]}, "method": {"name": "HSE06 supercell at one k-point, with the atoms held where r²SCAN+rVV10 left them after a search in PBEsol, and corrected for its size", "program": "VASP 6.6.1, with our DFT code for the band gap and the permittivities, and pydefect 0.10.1 for the correction", "known_error": "This sort of defect wasn't checked systematically, but donors' levels deeper than 0.1 eV were 0.3 eV from measured ones on average, and anion vacancies' 0.5 eV; those tests had no host whose gap r²SCAN closes."}, "notes": ["A shallow level's depth isn't the hybrid's own, since the model takes its mass and permittivity from the study in r²SCAN."], "caution": "Some of these results are doubtful; see the notes after them.", "structure": {"cell": {"a": 4.304, "c": 52.931}, "sites": [["Hg", "3a", 0, 0, 0], ["In", "3a", 0, 0, 0.1972], ["In", "3a", 0, 0, 0.3978], ["In", "3a", 0, 0, 0.5965], ["In", "3a", 0, 0, 0.7975], ["As", "3a", 0, 0, 0.0483], ["As", "3a", 0, 0, 0.2471], ["As", "3a", 0, 0, 0.4477], ["As", "3a", 0, 0, 0.8474], ["Se", "3a", 0, 0, 0.6458]], "relaxed_in": "r²SCAN+rVV10", "starting_structure": "a calculated one, made by putting other elements into a structure from the Materials Project or the Crystallography Open Database and relaxing it with the learned potential PET-OMat"}, "values": {"host_band_gap_eV": 0.3, "stable_charges": [0, -1], "transition_levels": [{"charges": "0/-1", "above_valence_band_eV": 0.03, "below_conduction_band_eV": 0.27, "kind": "shallow acceptor"}]}, "ground_state": {"method": "r²SCAN+rVV10", "program": "our DFT code", "energy_above_hull_meV_per_atom": 10, "magnetic_order": "none"}, "notes_on_the_results": {"notes": ["Charges from +1 to −1 were calculated, in a supercell of 70 atoms whose images lie 11.4 Å apart. There, at one mean-value k-point, away from Γ, VASP relaxed twelve defect structures with PBEsol, and then, with r²SCAN+rVV10, the best at each charge that the defect held. A relaxation stops, often at its first step in the second functional, once it is predicted to gain under 4 meV more in the first or 8 meV in the second, and that gain is counted. One that runs out of steps may have up to 50 meV left. The size correction (after Kumagai and Oba) uses a static permittivity of 14.5 to 15.3 by axis, from our DFT code's perturbation theory with r²SCAN. That functional gives this crystal next to no gap, so the permittivity is a rough one, from a coarse k-mesh that avoids the points of high symmetry. Of three sites it is on the one that is lowest at a charge of −1, by 0.07 and 0.17 eV in PBEsol. Its other charges were started only there, and on another site its levels may differ. Of the four sites that In has, only three were calculated.", "VASP then ran HSE06 on two of the defect's structures and on the perfect cell, with the atoms held. Those are the states that were stable in r²SCAN or might become so, and the hybrid hasn't tested any other charge. The valence-band top is the perfect cell's highest level, moved by r²SCAN's step from its k-point to the true top, and the gap of 0.3 eV is HSE06's by our DFT code. Spin–orbit coupling is left out, and may narrow that gap by up to a few tenths of an eV.", "As the Fermi level rises through the gap, the defect's charge goes from 0 to −1. (0/−1) is shallow: no deeper state of its hole was found, and a hydrogen-like model with a calculated band mass of 0.51 free-electron masses binds it by roughly 0.031 eV. No positive state was found to be stable in the gap.", "Counting from the valence-band top, the study from r²SCAN+rVV10's energies, in the same gap, has (0/−1) shallow, about 0.031 eV from the valence-band top by a hydrogen-like model.", "At a charge of −1, it has 3 As at 2.60 Å and 1 Se at 2.72 Å, where In had 1 Se at 2.60 Å and 3 As at 2.63 Å.", "With so narrow a gap in r²SCAN the bands are far from parabolic, so the band mass is rough, and so is a shallow level's depth. Only the nearest neighbours are listed, so longer bonds may be left out.", "In r²SCAN+rVV10 the crystal's bands meet or nearly do, so its step to the valence-band top is rough.", "The remaining notes are on the crystal's structure and ground state.", "The ground state's bands, in r²SCAN+rVV10, touch or overlap only slightly, and that functional can close a real gap."]}, "run_times": {"this_property": ["Our DFT code, r²SCAN single point, 2 runs (10 atoms): 14 s (49 k-points) and 35 s (361 k-points) on 4 vCPUs (AMD EPYC).", "Our DFT code, r²SCAN single point with band energies, 2 runs (10 atoms, 196 k-points): 16 s (bands at 88 k-points) and 42 s (bands at 280 k-points) on 16 vCPUs (AMD EPYC).", "Our DFT code, r²SCAN single point with band energies (10 atoms, 196 k-points, bands at 3 k-points): 23 s on 4 vCPUs (AMD EPYC).", "Our DFT code, HSE06 single point (10 atoms, 64 k-points): 71 s on 16 vCPUs (AMD EPYC).", "Our DFT code, HSE06 single point with band energies, 2 runs (10 atoms, 64 k-points, bands at 3 k-points): 86 s to 1.9 min each on 16 vCPUs (AMD EPYC).", "Our DFT code, r²SCAN single point with band energies (10 atoms, 100 k-points, bands at 4 k-points): 10 s on 4 vCPUs (AMD EPYC).", "Our DFT code, r²SCAN DFPT permittivity and Born charges with their ground state (10 atoms, 25 k-points): 10 min on 4 vCPUs (Intel Xeon Platinum 8488C).", "Our DFT code, r²SCAN DFPT Γ-point phonons with their ground state (10 atoms, 25 k-points): 34 min on 4 vCPUs (AMD EPYC).", "pydefect, finite-size charge corrections, 12 runs: 2 to 3 s each on 4 vCPUs, summing to 34 s.", "Its runs, timed or not, include those on the perfect crystal, and the semilocal search for the defect's structures."]}}